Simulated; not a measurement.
{"formula": "CaLaFeCrO6", "space_group": "Pc", "property": "electric field gradients and quadrupole couplings", "method": {"name": "r²SCAN+U (U = 2.5 eV on Fe and 1 eV on Cr)", "program": "dft", "known_error": "In our tests on 74 crystals, none a known magnet or with a U, 83 quadrupole couplings lay typically 10% from the measured ones, but small ones can be far off, and in four salts with nearly degenerate d orbitals Fe's Mössbauer splittings were mostly 1.6 to 3 times too large."}, "notes": ["The gradients are for atoms at rest. Vzz is the tensor's principal value of largest size. A coupling is the size of eQVzz/h, for the isotope's tabulated quadrupole moment Q (Stone, IAEA, INDC(NDS)-0833, 2021). A site's number counts its element's sites in the structure's order.", "The gradients are those of the magnetic state, whose order, uneven filling of the orbitals or slight distortion can give a site a gradient or an asymmetry that the structure's symmetry forbids. Where it makes a site's atoms differ, the largest is given. An NQR line leaves out the hyperfine field of that order, which would split it.", "The remaining notes are on the crystal's structure and ground state.", "In our tests on oxides, the gap in r²SCAN with a U missed measured ones by 0.5 eV on average, and was about as often too wide as too narrow.", "r²SCAN+U can choose the wrong magnetic order, or give one to a crystal that really has none."], "caution": "Some of these results are doubtful; see the notes after them.", "values": {"sites": {"Ca": {"Vzz_1e21_V_per_m2": -1.94, "asymmetry": 0.65, "isotope": "43Ca", "quadrupole_coupling_size_MHz": 1.91, "highest_NQR_line_MHz": 0.392}, "La": {"Vzz_1e21_V_per_m2": -8.65, "asymmetry": 0.78, "Vzz_axis": "at 39° to its shortest bond (to O)", "isotope": "139La", "quadrupole_coupling_size_MHz": 43.1, "highest_NQR_line_MHz": 8.63}, "Fe": {"Vzz_1e21_V_per_m2": -2.72, "asymmetry": 0.51}, "Cr": {"Vzz_1e21_V_per_m2": -8.55, "asymmetry": 0.07, "isotope": "53Cr", "quadrupole_coupling_size_MHz": 31.0, "highest_NQR_line_MHz": 15.5}, "O1": {"Vzz_1e21_V_per_m2": 5.34, "asymmetry": 0.01, "isotope": "17O", "quadrupole_coupling_size_MHz": 3.31, "highest_NQR_line_MHz": 0.992}, "O2": {"Vzz_1e21_V_per_m2": 5.19, "asymmetry": 0.41, "isotope": "17O", "quadrupole_coupling_size_MHz": 3.21, "highest_NQR_line_MHz": 0.934}, "O3": {"Vzz_1e21_V_per_m2": 5.2, "asymmetry": 0.71, "isotope": "17O", "quadrupole_coupling_size_MHz": 3.22, "highest_NQR_line_MHz": 0.894}, "O4": {"Vzz_1e21_V_per_m2": 5.12, "asymmetry": 0.86, "isotope": "17O", "quadrupole_coupling_size_MHz": 3.17, "highest_NQR_line_MHz": 0.858}, "O5": {"Vzz_1e21_V_per_m2": 4.77, "asymmetry": 0.3, "isotope": "17O", "quadrupole_coupling_size_MHz": 2.95, "highest_NQR_line_MHz": 0.87}, "O6": {"Vzz_1e21_V_per_m2": 5.36, "asymmetry": 0.61, "isotope": "17O", "quadrupole_coupling_size_MHz": 3.32, "highest_NQR_line_MHz": 0.937}}}, "structure": {"cell": {"a": 5.451, "b": 5.467, "c": 9.368, "beta": 125.39}, "sites": [["Ca", "2a", 0, 0.2116, 0], ["La", "2a", 0.4827, 0.276, 0.4988], ["Fe", "2a", 0.2385, 0.252, 0.7492], ["Cr", "2a", 0.739, 0.249, 0.2488], ["O", "2a", 0.0549, 0.0301, 0.2865], ["O", "2a", 0.4151, 0.4623, 0.2087], ["O", "2a", 0.4957, 0.0224, 0.7173], ["O", "2a", 0.575, 0.2616, 0.0086], ["O", "2a", 0.9188, 0.2358, 0.4933], ["O", "2a", 0.9873, 0.4737, 0.7909]], "relaxed_in": "r²SCAN+U (U = 2.5 eV on Fe and 1 eV on Cr)", "starting_structure": "a calculated one from the Materials Project"}, "ground_state": {"method": "r²SCAN+U", "program": "dft", "energy_above_hull_meV_per_atom": 30, "magnetic_order": "antiferromagnetic"}, "notes_on_the_results": {"notes": ["Where the asymmetry is near 1, Vzz's sign and axis say little.", "The remaining notes are on the crystal's structure and ground state.", "The electrons with a U may settle in several states, and this is the lowest that a search found in this cell."]}, "run_times": {"this_property": ["r²SCAN+U single point with electric field gradients (40 atoms, 96 k-points, spin-polarised): 3.4 min on 16 vCPUs (AMD EPYC)."]}}